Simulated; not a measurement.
{"formula": "Fr2KNbTe4", "space_group": "I-42m", "property": "refractive index and optical absorption", "method": {"name": "r²SCAN+rVV10 by independent particles, moved to HSE06's gap, without excitons, local fields, phonons or spin–orbit coupling", "program": "dft", "known_error": "In our tests on 54 crystals with direct gaps over 1.2 eV, it missed the refractive index measured below the gap by 3% on average, while Abbe numbers were about a quarter too high, and absorption near the edge was often only half the measured."}, "notes": ["If p, d or f levels of Te form a band edge, spin–orbit coupling mixes them, which can shrink the spread between polarisations.", "The onsets share the error of HSE06's gap. In our tests on 150 semiconductors to which it gave 1 to 4 eV, HSE06 missed the measured gap by 0.3 eV on average, and was up to about 1 eV too narrow in ionic ones.", "Coordinates of k are in the reciprocal axes of the conventional cell.", "The remaining notes are on the crystal's structure and ground state.", "Nearly all the compounds of Fr from which the hull is built are copies of like elements' compounds, so a missing competing phase is likelier than usual.", "The gap in r²SCAN+rVV10 is typically 20 to 30% too narrow, by our tests.", "With spin–orbit coupling a gap in r²SCAN+rVV10 is usually too narrow, so it needn't be nearer the real one than the gap without."], "caution": "Some of these results are doubtful; see the notes after them.", "structure": {"cell": {"a": 9.275, "c": 8.414}, "sites": [["Fr", "4c", 0, 0.5, 0], ["K", "2a", 0, 0, 0], ["Nb", "2b", 0, 0, 0.5], ["Te", "8i", 0.1631, 0.1631, 0.3181]], "relaxed_in": "r²SCAN+rVV10", "starting_structure": "a guess, made by putting other elements into another crystal's structure, with its cell estimated from like compounds, by learned potentials and a fit to DFT's volumes"}, "values": {"refractive_index_at_long_wavelengths": 2.37, "electronic_permittivity": 5.6, "refractive_index_at_589_nm": 2.91, "refractive_index_at_589_nm_by_polarisation": {"across c": 2.9, "along c": 2.93}, "birefringence_at_long_wavelengths": 0.019, "birefringence_at_589_nm": 0.034, "abbe_number": null, "onset_of_direct_absorption_at_1_per_μm_eV": 1.87, "onset_above_band_gap_eV": 0.02, "onset_of_direct_absorption_at_10_per_μm_eV": 2.3, "direct_absorption_at_589_nm_per_μm": 6.1, "efficiency_of_an_ideal_solar_cell_0.5_μm_thick_by_direct_absorption_percent": 25.2}, "ground_state": {"method": "r²SCAN+rVV10", "program": "dft", "energy_above_hull_meV_per_atom": 5, "magnetic_order": "none"}, "notes_on_the_results": {"notes": ["Every transition is moved up by 0.43 eV, which makes the least direct gap 1.85 eV, as in HSE06. That is also its band gap.", "The transition across r²SCAN+rVV10's least direct gap, at the zone-boundary point k = (1, 0, 0), is allowed: its Kane energy 2|p|²/m is 1.08 eV, as a mean over polarisations (1.6 across c and 0.00 along c). That is summed over the 2 transitions within about 0.03 eV of the lowest.", "Some polarisation reaches 1 per μm at 1.86 eV, and at 2.03 eV all of them do, a spread of 0.17 eV. By axis, it is first reached at 1.86 eV across c and 2.03 eV along c.", "Up to 9 eV, the mean ε₂, smoothed by 0.1 eV, has 6 peaks, of which the lowest in energy and the most prominent are 5.6 at 2.7 eV, 8.0 at 3.4 eV, 6.6 at 4.0 eV and 7.0 at 5.4 eV.", "Light of 589 nm lies above the direct gap, so the index there is the real part of a complex one, which we haven't tested and which can change fast with the wavelength. The mean index rises by 0.0920 from 656 to 486 nm, for an Abbe number of 20.7, which doesn't count, since the crystal absorbs at or near those wavelengths.", "Sunlight (AM1.5G) offers 18.3 mA/cm² above the band gap of 1.85 eV, of which a film 500 nm thick on a mirror, with no reflection at its front, absorbs 17.7. With only the radiative loss of a perfect absorber with that gap, a film's efficiency would be 25.2%.", "Spin–orbit coupling, which is left out, narrows the least direct gap by 0.16 eV, and may move the onsets by as much. The absorption at 589 nm could then be much stronger."]}, "run_times": {"this_property": ["HSE06 single point with band energies (8 atoms, 45 k-points, bands at 4 k-points): 27 s on 32 vCPUs (Intel Xeon).", "r²SCAN+rVV10 single point with independent-particle optics, 2 runs (8 atoms, 45 k-points): 37 s (1 k-point for the optics, 21 empty bands) and 4.1 min (65 empty bands, k·p interpolation between the k-points) on 4 vCPUs (Intel Xeon).", "Together these used 33 vCPU-minutes."]}}